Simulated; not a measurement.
{"formula": "Ca2Ir3CuSn4", "space_group": "P-4m2", "property": "relaxed structure and formation energy", "method": {"name": "r²SCAN", "program": "our DFT code", "known_error": "On alloys and other crystals with few anions or none in our tests, it missed measured formation enthalpies by 0.05 eV per atom and volumes by 1.5% on average. Its competing phases and elements may have used any of our builds. Put on one zero, their energies agreed within 0.13 meV per atom in nine of ten, but about one magnetic run in fifty ended in another state."}, "notes": ["A learned potential took the relaxation's first steps, and DFT finished it. No distortion of lower symmetry was looked for, except any that an order of spins or orbitals brings, so the crystal may be unstable against one.", "The values with spin–orbit coupling rest on a further run, with no atom moved. All the others leave it out. In our tests on six compounds, our DFT code and VASP differed by 0.01 eV per atom on average in the coupling's effect on the formation energy.", "The hull is built from a list of measured and predicted phases of these elements, in the same method. Most of those were relaxed by a learned potential and then loosely by DFT, which in a few left the potential's cell as it was.", "In our tests the cohesive energies of 22 transition metals missed by 0.4 eV per atom on average, and a compound carries its elements' errors in proportion.", "The states at the Fermi level are averaged over about 0.1 eV.", "A label such as Ir1 counts that element's sites, in the structure's order.", "The formation energy is relative to fcc Ca, fcc Ir, fcc Cu and grey Sn.", "Our list of phases has no other structure of this formula, so none was compared.", "r²SCAN puts grey tin, the reference for Sn, about 0.1 eV per atom too far below white tin, the metal (against the real difference in Mehl et al., arXiv:2010.07168). So a metal's formation energy can be about 0.1 eV too high for each Sn atom, as our fit to measured intermetallics also finds, with a wide scatter. That changes its energy above the hull only where elemental Sn is a competing phase."], "structure": {"cell": {"a": 4.448, "c": 10.874}, "sites": [["Ca", "2g", 0, 0.5, 0.2465], ["Ir", "1a", 0, 0, 0], ["Ir", "2g", 0, 0.5, 0.6335], ["Cu", "1b", 0.5, 0.5, 0], ["Sn", "1c", 0.5, 0.5, 0.5], ["Sn", "1d", 0, 0, 0.5], ["Sn", "2g", 0, 0.5, 0.8721]], "relaxed_in": "r²SCAN", "before_relaxation": {"source": "a calculated one from the Alexandria database", "space_group": "P-4m2", "cell": {"a": 4.494, "c": 10.961}, "sites": [["Ca", "2g", 0, 0.5, 0.2458], ["Ir", "1a", 0, 0, 0], ["Ir", "2g", 0, 0.5, 0.6332], ["Cu", "1b", 0.5, 0.5, 0], ["Sn", "1c", 0.5, 0.5, 0.5], ["Sn", "1d", 0, 0, 0.5], ["Sn", "2g", 0, 0.5, 0.8723]]}}, "values": {"formation_energy_eV_per_atom": -0.43, "energy_above_hull_meV_per_atom": 87, "cohesive_energy_eV_per_atom": 4.68, "band_gap_eV": 0.0, "states_at_fermi_level_per_eV_per_atom": 0.56, "unenhanced_sommerfeld_coefficient_mJ_per_K2_per_mol_of_atoms": 1.31, "density_g_per_cm3": 9.23, "volume_Å3_per_atom": 21.51, "magnetic_order": "none", "formation_energy_with_spin_orbit_eV_per_atom": -0.417, "band_gap_with_spin_orbit_eV": 0.0, "states_at_fermi_level_with_spin_orbit_per_eV_per_atom": 0.54, "dimensions_of_bonding": 3, "is_polar": false, "nearest_neighbours_Å": {"Ir–Sn": 2.59, "Cu–Sn": 2.62, "Ca–Sn": 3.4}, "neighbours": {"Ca": "8 Sn (4 at 3.40 and 4 at 3.54 Å), 6 Ir (4 at 3.40 and 2 at 3.48 Å) and 2 Cu at 3.48 Å [1 more Sn at 4.07 Å]", "Ir1": "4 Sn at 2.62 Å, 4 Cu at 3.14 Å and 4 Ca at 3.48 Å", "Ir2": "5 Sn (1 at 2.59 and 4 at 2.66 Å) and 4 Ca at 3.40 Å", "Cu": "4 Sn at 2.62 Å, 4 Ir at 3.14 Å and 4 Ca at 3.48 Å", "Sn1 and Sn2": "4 Ir at 2.66 Å, 4 Sn at 3.14 Å and 4 Ca at 3.54 Å [distorted cuboctahedron]", "Sn3": "3 Ir (1 at 2.59 and 2 at 2.62 Å), 2 Cu at 2.62 Å and 4 Ca at 3.40 Å [1 more Ca at 4.07 Å]"}, "lowest_mixture_of_other_formulas": [{"formula": "CaIrSn2", "space_group": "Cmcm", "share_of_atoms": 0.56, "formation_energy_eV_per_atom": -0.629, "structure_is_from": "the Materials Project"}, {"formula": "CaIr4Sn6", "space_group": "I-42m", "share_of_atoms": 0.22, "formation_energy_eV_per_atom": -0.454, "structure_is_from": "OQMD"}, {"formula": "CaIr2", "space_group": "P6_3/mmc", "share_of_atoms": 0.12, "formation_energy_eV_per_atom": -0.545, "structure_is_by_analogy": true}, {"formula": "Cu", "share_of_atoms": 0.1}], "energy_above_that_mixture_meV_per_atom": 87}, "notes_on_the_results": {"notes": ["No lower state came from starting with parallel or opposed spins."]}, "run_times": {"relaxation_and_ground_state": ["The learned potential PET-MAD, first guess at the structure, which DFT may not use (10 atoms): 11 s on 4 vCPUs (Intel Xeon).", "Our DFT code, r²SCAN single point, 8 runs: from 15 s (10 atoms, 75 k-points, spin-polarised) to 61 s (20 atoms, 72 k-points, spin-polarised, light settings) on 4 vCPUs (Intel Xeon), summing to 4.3 min.", "Our DFT code, r²SCAN single point (20 atoms, 72 k-points, spin-polarised, light settings): 32 s on 16 vCPUs (Intel Xeon).", "Our DFT code, r²SCAN relaxation (10 atoms, 196 k-points, 6 steps): 13 s on 16 vCPUs (Intel Xeon).", "Our DFT code, r²SCAN single point with band energies (10 atoms, 200 k-points, bands at 121 k-points): 11 s on 16 vCPUs (AMD EPYC).", "Our DFT code, r²SCAN single point with density of states (10 atoms, 147 k-points, 1,176-point k-mesh for the density of states): 16 s on 16 vCPUs (Intel Xeon).", "Our DFT code, r²SCAN+SOC single point with density of states (10 atoms, 147 k-points, 1,176-point k-mesh for the density of states): 68 s on 16 vCPUs (Intel Xeon).", "Together these used 55 vCPU-minutes."]}}